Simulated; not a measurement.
{"formula": "CeTi2O5", "space_group": "P-1", "property": "magnetic ordering temperature, exchange couplings and magnons", "method": {"name": "r²SCAN+U (U = 1 eV on Ce and 1.4 eV on Ti) fit to collinear orders' energies, with a classical Monte Carlo", "program": "The DFT code and UppASD 6.0.2", "known_error": "On oxides and fluorides with a U it was mostly too low, and came within a quarter of the measured ordering temperature for 7 of 9 in our first test but only 1 of 11 in a second, where it gave 0.1 to 2 times the measured one, and it was far too high for a ferromagnetic iodide."}, "notes": ["These values belong to the calculated collinear order, which may well not be the real one, and another order would have others.", "The couplings are from the energies of collinear orders, with the relaxed crystal held. 21 runs were made, in cells of up to 64 atoms. The k-meshes have 24 to 48 points.", "The Curie–Weiss temperature is much rougher than an ordering temperature, and can have the wrong sign where couplings compete.", "With the same couplings, quantum spins S would have mean-field and Curie–Weiss temperatures (S + 1)/S times as large as these classical ones.", "With a U the couplings and magnons may still be too strong. Classical spins order too low, which can hide that in the temperature.", "An element's sites are numbered as they come in the structure.", "The remaining notes are on the crystal's structure and ground state.", "In our tests on oxides, the gap in r²SCAN with a U missed measured ones by 0.5 eV on average, and was about as often too wide as too narrow.", "r²SCAN+U can choose the wrong magnetic order, or give one to a crystal that really has none.", "With a U, an order of the d orbitals can distort a crystal far more than it really does."], "caution": "Some of these results are doubtful; see the notes after them.", "structure": {"cell": {"a": 3.699, "b": 5.017, "c": 11.742, "alpha": 89.68, "beta": 89.93, "gamma": 89.96}, "sites": [["Ce", "2i", 0.2489, 0.3534, 0.2573], ["Ti", "2i", 0.2503, 0.1101, 0.9043], ["Ti", "2i", 0.253, 0.1177, 0.5927], ["O", "2i", 0.2474, 0.0469, 0.4192], ["O", "2i", 0.2497, 0.0195, 0.0745], ["O", "2i", 0.2502, 0.4505, 0.876], ["O", "2i", 0.2507, 0.9669, 0.7577], ["O", "2i", 0.2523, 0.4675, 0.6331]], "relaxed_in": "r²SCAN+U (U = 1 eV on Ce and 1.4 eV on Ti)", "starting_structure": "a calculated one, made by putting other elements into a structure from the Materials Project or the Crystallography Open Database and relaxing it with the learned potential PET-OMat"}, "values": {"neel_temperature_K": null}, "ground_state": {"method": "r²SCAN+U", "program": "dft", "energy_above_hull_meV_per_atom": 65, "magnetic_order": "antiferromagnetic", "kind_of_order_is_decided_in_this_method": false}, "notes_on_the_results": {"notes": ["Because of the f moments of Ce, none of the figures below is given as a value.", "They are fitted to E = −Σ J e·e over pairs of unit vectors, so a positive J favours parallel spins. There are 16 couplings, out to 6.5 Å, which take in those of longer bonds. Of the couplings, 7 are too small to tell from none, and taken as none. The fit has no separate term for 14 bonds within that reach, the shortest at 5.54 Å, so their couplings are either missing or taken in by others. The fit misses the energies by 0.11 meV per spin, where those energies span 9.1 meV per spin. So large a misfit could hide weak couplings that matter, so the results are rough. The spins are Ce 1.0 and Ti2 1.0 μB, by the orders' net moments. Spin–orbit coupling is left out, and the functional describes the f moments of Ce badly, so what follows may be far from the truth.", "The chief couplings in meV, each with the first atom's number of such neighbours and how their spins lie: Ti2–Ti2 −6.25 (1 at 3.08 Å, opposed), −3.95 (1 at 3.11 Å, parallel), −3.77 (2 at 3.70 Å, opposed), +0.17 (2 at 5.02 Å, opposed); Ce–Ti2 +1.99 (1 at 3.47 Å, parallel), +1.81 (1 at 3.47 Å, opposed), +0.14 (1 at 3.69 Å, parallel), +0.11 (1 at 3.69 Å, opposed), +0.12 (1 at 4.11 Å, opposed).", "All of one atom's couplings add up to: Ce +0.10, Ti2 +9.58 meV. In such a sum each counts as positive where it favours this order. In the model, parallel spins lie 4.7 meV per spin above this order, with the structure held.", "Cooled in UppASD, the model ends in a spiral or canted state, 0.95 meV per spin below this order. That gain is 28.1% of the cooled state's energy. In that state the Ce–Ti2 pairs at 3.47 Å that are opposed in this order have a mean cosine of +0.59, and the Ti2–Ti2 pairs at 3.70 Å that are opposed in this order have a mean cosine of −0.22.", "In a classical Monte Carlo (UppASD) the cooled state orders at 4.8 K, against 40 K in mean field. That state isn't the collinear order that was calculated. In one direction its order has next to no stiffness, since its layers or chains are hardly coupled or since couplings cancel, and a lone layer or chain of such spins never quite orders. So the Monte Carlo's figure is only an estimate: the temperature at which the order spreads across the finite sample that was simulated, or across one of its layers. Whether and where the real crystal orders would depend on its anisotropy and on quantum fluctuations, which are left out. The Curie–Weiss temperature is −18 K for these classical spins.", "The remaining notes are on the crystal's structure and ground state.", "The crystal's structure is within 0.1 Å of space group P2_1/m.", "The crystal's relaxation began in space group Pmmn with 16 atoms in the primitive cell, and didn't keep that symmetry.", "Against the structure on which the magnetic orders were first compared, the lowest one's relaxation strains the crystal by up to 1.5% and shifts atoms by up to 0.09 Å."]}, "run_times": {"this_property": ["r²SCAN+U single point, 21 runs (spin-polarised): from 77 s (32 atoms, 48 k-points) to 9.9 min (64 atoms, 24 k-points) on 16 vCPUs, summing to 1.9 h.", "UppASD, classical Heisenberg Monte Carlo temperature scan with the model's ground state (8 spins and 32 couplings per cell, supercells of some thousands of spins): 68 s on 16 vCPUs (AMD EPYC).", "Together these used 31 vCPU-hours."]}}